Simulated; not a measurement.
{"formula": "Cu2GeS3", "space_group": "Imm2", "property": "point defect", "of": {"defect": "interstitial S"}, "method": {"name": "HSE06 supercell at one k-point, with the atoms held where r²SCAN left them after a search in PBEsol, and corrected for its size", "program": "VASP 6.6.1, with our DFT code for the band gap and the permittivities, and pydefect 0.10.1 for the correction", "known_error": "This sort of defect wasn't checked systematically, but donors' levels deeper than 0.1 eV were 0.3 eV from measured ones on average, and anion vacancies' 0.5 eV; those tests had no host whose gap r²SCAN closes."}, "notes": ["Charges from 0 to −2 were calculated, in a supercell of 54 atoms whose images lie 11.1 Å apart. There, at one mean-value k-point, away from Γ, VASP relaxed nine defect structures with PBEsol, and then, with r²SCAN, the best at each charge that the defect held. A relaxation stops, often at its first step in the second functional, once it is predicted to gain under 4 meV more in the first or 8 meV in the second, and that gain is counted. One that runs out of steps may have up to 50 meV left. The size correction (after Kumagai and Oba) uses a static permittivity of 9.1 to 12.6 by axis, from our DFT code's perturbation theory with r²SCAN. That functional gives this crystal next to no gap, so the permittivity is a rough one, from a coarse k-mesh that avoids the points of high symmetry, and with the response to a field in HSE06.", "VASP then ran HSE06 on one of the defect's structures and on the perfect cell, with the atoms held. Those are the states that were stable in r²SCAN or might become so, and the hybrid hasn't tested any other charge. The valence-band top is the perfect cell's highest level, moved by r²SCAN's step from its k-point to the true top, and the gap of 0.6 eV is HSE06's by our DFT code.", "Only its likeliest places were calculated, so a lower one may have been missed. Only the nearest neighbours are listed, so longer bonds may be left out.", "The remaining notes are on the crystal's structure and ground state.", "r²SCAN puts Cu's and Ag's filled d levels too high, so such a compound's gap is typically 0.6 to 1.1 eV too narrow, and can close."], "caution": "Some of these results are doubtful; see the notes after them.", "values": {"host_band_gap_eV": 0.65, "stable_charges": [0], "further_charges_may_be_stable": true, "transition_levels": []}, "structure": {"cell": {"a": 3.748, "b": 11.105, "c": 5.277}, "sites": [["Cu", "4d", 0, 0.3334, 0], ["Ge", "2a", 0, 0, 0.0304], ["S", "2b", 0, 0.5, 0.2591], ["S", "4d", 0, 0.1678, 0.2562]], "relaxed_in": "r²SCAN", "starting_structure": "a calculated one from the Materials Project"}, "ground_state": {"method": "r²SCAN", "program": "our DFT code", "energy_above_hull_meV_per_atom": 11, "magnetic_order": "none"}, "notes_on_the_results": {"notes": ["The defect is neutral at every Fermi level, with no level found in the gap. No positive state was found to be stable in the gap. No negative state was found to be stable in the gap.", "Counting from the valence-band top, the study from r²SCAN's energies, in the same gap, has no level in the gap.", "At a charge of 0, it has 1 S at 2.00 Å and 1 Ge at 2.19 Å, and one S atom has moved 0.9 Å away from it.", "No run was made at a positive charge, since the search stops where PBEsol shows no level of the defect's own for more holes, so such a state isn't ruled out.", "In r²SCAN the crystal's bands meet or nearly do, so its step to the valence-band top is rough.", "Another form of this crystal is 2 meV per atom lower, so this one may be unstable to a distortion that this supercell can't hold."]}, "run_times": {"this_property": ["Our DFT code, r²SCAN single point (6 atoms, 72 k-points): 6 s on 4 vCPUs (AMD EPYC).", "Our DFT code, HSE06 single point with band energies, 2 runs (6 atoms, 135 k-points): 45 s (bands at 2 k-points) and 61 s (bands at 4 k-points) on 16 vCPUs (AMD EPYC).", "Our DFT code, HSE06 single point (6 atoms, 135 k-points): 24 s on 16 vCPUs (AMD EPYC).", "Our DFT code, r²SCAN single point with band energies (6 atoms, 243 k-points, bands at 4 k-points): 8 s on 4 vCPUs (AMD EPYC).", "Our DFT code, r²SCAN DFPT permittivity and Born charges with their ground state, stopped by an error (6 atoms, 72 k-points): 67 s on 16 vCPUs (AMD EPYC).", "Our DFT code, HSE06 DFPT permittivity and Born charges with their ground state (6 atoms, 72 k-points): 11 min on 16 vCPUs (AMD EPYC).", "Our DFT code, r²SCAN DFPT Γ-point phonons with their ground state (6 atoms, 72 k-points): 5.8 min on 4 vCPUs (AMD EPYC).", "pydefect, finite-size charge corrections, 6 runs: 2 s each on 4 vCPUs, summing to 12 s.", "Its runs, timed or not, include those on the perfect crystal, and the semilocal search for the defect's structures."]}}